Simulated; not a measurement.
{"formula": "SrPb4Se5", "space_group": "Immm", "property": "band gap", "method": {"name": "HSE06, without phonons or spin–orbit coupling, but for the values that name the coupling", "program": "dft", "known_error": "In our tests on 56 compounds of Tl, Pb or Bi, HSE06 without spin–orbit coupling missed the measured gap by 0.5 eV on average, and was usually too wide."}, "notes": ["HSE06's band edges were sought on its k-mesh, at points where the ground state's bands lie at or near their edges, and where its own levels pointed to a narrower gap. So a place that symmetry doesn't fix is usually taken from those bands, and is only rough.", "The change that spin–orbit coupling makes to the gap is from HSE06 made self-consistent with it.", "The gap with the coupling is the one to compare with measurement.", "In our tests on 16 gaps under 4 eV, HSE06 with the coupling was 0.2 eV narrower than measured on average, and it can be 1 eV narrower in an ionic crystal.", "Coordinates of k are in the reciprocal axes of the conventional cell."], "values": {"band_gap_eV": 1.35, "gap_type": "direct", "valence_top_at": "near k = (0, 0.46, 0)", "conduction_bottom_at": "near k = (0, 0.46, 0)", "least_direct_gap_eV": 1.35, "band_gap_with_spin_orbit_eV": 0.68, "least_direct_gap_with_spin_orbit_eV": 0.68}, "structure": {"cell": {"a": 4.364, "b": 6.16, "c": 21.807}, "sites": [["Sr", "2a", 0, 0, 0], ["Pb", "4i", 0, 0, 0.2006], ["Pb", "4i", 0, 0, 0.3996], ["Se", "2d", 0.5, 0, 0.5], ["Se", "4j", 0.5, 0, 0.1008], ["Se", "4j", 0.5, 0, 0.3005]], "relaxed_in": "r²SCAN+rVV10", "starting_structure": "a calculated one from the Alexandria database"}, "ground_state": {"method": "r²SCAN+rVV10", "program": "dft", "energy_above_hull_meV_per_atom": 6, "band_gap_eV": 1.16, "band_gap_with_spin_orbit_eV": 0.52, "magnetic_order": "none"}, "run_times": {"this_property": ["HSE06 single point with band energies, 2 runs (10 atoms): 12 s (15 k-points, bands at 1 k-point) and 30 s (64 k-points, bands at 7 k-points) on 16 vCPUs (Intel Xeon).", "HSE06+SOC single point with band energies (10 atoms, 15 k-points, bands at 1 k-point): 90 s on 16 vCPUs (Intel Xeon).", "Together these used 35 vCPU-minutes."]}}